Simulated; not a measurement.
{"formula": "La2Ir4Ga3Sn", "space_group": "P-4m2", "property": "relaxed structure and formation energy", "method": {"name": "r²SCAN", "program": "our DFT code", "known_error": "On alloys and other crystals with few anions or none in our tests, it missed measured formation enthalpies by 0.05 eV per atom and volumes by 1.5% on average. Its competing phases and elements may have used any of our builds. Put on one zero, their energies agreed within 0.13 meV per atom in nine of ten, but about one magnetic run in fifty ended in another state."}, "notes": ["A learned potential took the relaxation's first steps, and DFT finished it. No distortion of lower symmetry was looked for, except any that an order of spins or orbitals brings, so the crystal may be unstable against one.", "The values with spin–orbit coupling rest on a further run, with no atom moved. All the others leave it out. In our tests on six compounds, our DFT code and VASP differed by 0.01 eV per atom on average in the coupling's effect on the formation energy.", "The hull is built from a list of measured and predicted phases of these elements, in the same method. Most of those were relaxed by a learned potential and then loosely by DFT, which in a few left the potential's cell as it was.", "In our tests the cohesive energies of 22 transition metals missed by 0.4 eV per atom on average, and a compound carries its elements' errors in proportion.", "The states at the Fermi level are averaged over about 0.1 eV.", "A label such as Ir1 counts that element's sites, in the structure's order.", "The formation energy is relative to double hcp La, fcc Ir, α-Ga and grey Sn.", "Our list of phases has no other structure of this formula, so none was compared.", "r²SCAN puts grey tin, the reference for Sn, about 0.1 eV per atom too far below white tin, the metal (against the real difference in Mehl et al., arXiv:2010.07168). So a metal's formation energy can be about 0.1 eV too high for each Sn atom, as our fit to measured intermetallics also finds, with a wide scatter. That changes its energy above the hull only where elemental Sn is a competing phase."], "structure": {"cell": {"a": 4.365, "c": 10.327}, "sites": [["La", "2g", 0, 0.5, 0.2335], ["Ir", "1a", 0, 0, 0], ["Ir", "1b", 0.5, 0.5, 0], ["Ir", "2g", 0, 0.5, 0.6387], ["Ga", "1c", 0.5, 0.5, 0.5], ["Ga", "2g", 0, 0.5, 0.8798], ["Sn", "1d", 0, 0, 0.5]], "relaxed_in": "r²SCAN", "before_relaxation": {"source": "a calculated one from the Alexandria database", "space_group": "P-4m2", "cell": {"a": 4.386, "c": 10.436}, "sites": [["La", "2g", 0, 0.5, 0.2324], ["Ir", "1a", 0, 0, 0], ["Ir", "1b", 0.5, 0.5, 0], ["Ir", "2g", 0, 0.5, 0.6397], ["Ga", "1c", 0.5, 0.5, 0.5], ["Ga", "2g", 0, 0.5, 0.8792], ["Sn", "1d", 0, 0, 0.5]]}}, "values": {"formation_energy_eV_per_atom": -0.778, "energy_above_hull_meV_per_atom": 14, "cohesive_energy_eV_per_atom": 5.59, "band_gap_eV": 0.0, "states_at_fermi_level_per_eV_per_atom": 0.51, "unenhanced_sommerfeld_coefficient_mJ_per_K2_per_mol_of_atoms": 1.2, "density_g_per_cm3": 11.6, "volume_Å3_per_atom": 19.68, "magnetic_order": "none", "formation_energy_with_spin_orbit_eV_per_atom": -0.762, "band_gap_with_spin_orbit_eV": 0.0, "states_at_fermi_level_with_spin_orbit_per_eV_per_atom": 0.5, "dimensions_of_bonding": 3, "is_polar": false, "nearest_neighbours_Å": {"Ir–Ga": 2.49, "Ir–Sn": 2.61, "La–Ir": 3.25}, "neighbours": {"La": "8 Ir (4 at 3.25 and 4 at 3.36 Å), 6 Ga (4 at 3.30 and 2 at 3.51 Å) and 2 Sn at 3.51 Å", "Ir1 and Ir2": "4 Ga at 2.51 Å, 4 Ir at 3.09 Å and 4 La at 3.25 Å [distorted cuboctahedron]", "Ir3": "3 Ga (1 at 2.49 and 2 at 2.61 Å), 2 Sn at 2.61 Å and 4 La at 3.36 Å", "Ga1": "4 Ir at 2.61 Å, 4 Sn at 3.09 Å and 4 La at 3.51 Å [distorted cuboctahedron]", "Ga2": "5 Ir (1 at 2.49 and 4 at 2.51 Å) and 4 La at 3.30 Å", "Sn": "4 Ir at 2.61 Å, 4 Ga at 3.09 Å and 4 La at 3.51 Å [distorted cuboctahedron]"}, "shortest_distances_of_other_pairs_Å": {"Ga–Ga": 3.96}, "lowest_mixture_of_other_formulas": [{"formula": "LaIr2Ga2", "space_group": "P4/nmm", "share_of_atoms": 0.5, "formation_energy_eV_per_atom": -0.823, "structure_is_from": "OQMD"}, {"formula": "LaIr3Ga2", "space_group": "P6/mmm", "share_of_atoms": 0.3, "formation_energy_eV_per_atom": -0.749, "structure_is_by_analogy": true}, {"formula": "LaIrSn2", "space_group": "Cmcm", "share_of_atoms": 0.2, "formation_energy_eV_per_atom": -0.779, "structure_is_by_analogy": true}], "energy_above_that_mixture_meV_per_atom": 14}, "notes_on_the_results": {"notes": ["No lower state came from starting with parallel or opposed spins."]}, "run_times": {"relaxation_and_ground_state": ["The learned potential PET-MAD, first guess at the structure, which DFT may not use (10 atoms): 10 s on 4 vCPUs (AMD EPYC).", "Our DFT code, r²SCAN single point, 8 runs (10 atoms): from 14 s (196 k-points, light settings) to 40 s (192 k-points, spin-polarised, light settings) on 4 vCPUs (AMD EPYC), summing to 3.4 min.", "Our DFT code, r²SCAN single point, 4 runs (20 atoms, spin-polarised, light settings): from 20 s (98 k-points) to 40 s (96 k-points) on 16 vCPUs (AMD EPYC), summing to 1.8 min.", "Our DFT code, r²SCAN relaxation (10 atoms, 196 k-points, 5 steps): 31 s on 4 vCPUs (AMD EPYC).", "Our DFT code, r²SCAN single point with band energies (10 atoms, 256 k-points, bands at 115 k-points): 18 s on 16 vCPUs (AMD EPYC).", "Our DFT code, r²SCAN single point with density of states (10 atoms, 147 k-points, 1,176-point k-mesh for the density of states): 12 s on 16 vCPUs (AMD EPYC).", "Our DFT code, r²SCAN+SOC single point with density of states (10 atoms, 147 k-points, 1,176-point k-mesh for the density of states): 36 s on 16 vCPUs (AMD EPYC).", "Together these used 63 vCPU-minutes."]}}